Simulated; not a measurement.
{"formula": "Rb2ZnCl4", "space_group": "Pnma", "property": "band gap", "method": {"name": "HSE06, without phonons or spin–orbit coupling, but for the values that name the coupling", "program": "dft", "known_error": "In our tests on ten ionic halides to which it gave 4 to 6 eV, HSE06 was 1.1 to 2.6 eV narrower than the measured band gap."}, "values": {"band_gap_eV": 5.98, "gap_type": "direct", "valence_top_at": "Γ", "conduction_bottom_at": "Γ", "least_direct_gap_eV": 5.98, "band_gap_with_spin_orbit_eV": 5.97}, "structure": {"cell": {"a": 9.23, "b": 7.092, "c": 12.513}, "sites": [["Rb", "4c", 0.0201, 0.25, 0.1743], ["Rb", "4c", 0.3726, 0.25, 0.9128], ["Zn", "4c", 0.2737, 0.25, 0.5763], ["Cl", "4c", 0.0161, 0.25, 0.9088], ["Cl", "4c", 0.1853, 0.25, 0.4074], ["Cl", "8d", 0.1757, 0.506, 0.6541]], "relaxed_in": "r²SCAN+rVV10", "starting_structure": "a calculated one from the Materials Project"}, "ground_state": {"method": "r²SCAN+rVV10", "program": "dft", "energy_above_hull_meV_per_atom": 0, "band_gap_eV": 5.15, "magnetic_order": "none"}, "notes_on_the_results": {"notes": ["The gap with spin–orbit coupling is HSE06's, less the 0.01 eV that the coupling takes from the gap in r²SCAN on this structure."]}, "run_times": {"this_property": ["HSE06 single point with band energies (28 atoms, 8 k-points, bands at 4 k-points): 36 s on 32 vCPUs (AMD EPYC).", "r²SCAN single point (28 atoms, 12 k-points): 14 s on 4 vCPUs (AMD EPYC).", "r²SCAN single point (28 atoms, 48 k-points): 12 s on 16 vCPUs (AMD EPYC).", "r²SCAN single point with band energies (28 atoms, 12 k-points, bands at 44 k-points): 23 s on 16 vCPUs (AMD EPYC).", "r²SCAN single point with band energies (28 atoms, 12 k-points, bands at 4 k-points): 23 s on 4 vCPUs (AMD EPYC).", "r²SCAN+SOC single point with band energies (28 atoms, 12 k-points, with a search for the band edges over many further k-points): 40 s on 16 vCPUs (AMD EPYC).", "Together these used 42 vCPU-minutes.", "Of these, the runs added for a study of the band edges with spin–orbit coupling (methods run: r²SCAN, r²SCAN+SOC) used 22 vCPU-minutes.", "A calculation may also rest on runs that weren't added for it."]}}